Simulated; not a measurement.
{"formula": "NiCr2O4", "space_group": "Fd-3m", "property": "relaxed structure and ground state", "method": {"name": "revPBE", "program": "dft", "in_general": "The crystal is relaxed with density functional theory in a plane-wave PAW code, using revPBE, a GGA functional, with spin. DFT starts from a learned potential's guess (PET-MAD or PET-OMat) where that lies near the starting structure, and from the starting structure too where the guess goes far. A few collinear magnetic orders are tried wherever a moment survives, and the relaxation keeps the starting symmetry unless such an order lowers it. All this is at 0 K, for perfectly ordered crystals, without zero-point energy, spin–orbit coupling, a Hubbard U or long-range dispersion forces.", "caveats": ["The ground state's runs didn't search the filling of the open d or f shell, so a state of lower energy, perhaps with a gap, may have been missed."]}, "values": {"volume_Å3_per_atom": 10.58, "density_g_per_cm3": 5.08, "formation_energy_eV_per_atom": -1.479, "band_gap_eV": 0.0, "magnetic_order": "ferrimagnetic", "net_spin_moment_μB_per_formula_unit": 4.0, "largest_atomic_spin_moment_μB": 2.34}, "structure": {"origin_choice": 2, "cell": {"a": 8.399}, "sites": [["Ni", "8a", 0.125, 0.125, 0.125], ["Cr", "16d", 0.5, 0.5, 0.5], ["O", "32e", 0.2624, 0.2624, 0.2624]], "relaxed_in": "revPBE", "starting_structure": "a measured one from the Crystallography Open Database", "before_relaxation": {"space_group": "Fd-3m", "origin_choice": 2, "cell": {"a": 8.309}, "sites": [["Ni", "8a", 0.125, 0.125, 0.125], ["Cr", "16d", 0.5, 0.5, 0.5], ["O", "32e", 0.2615, 0.2615, 0.2615]]}}, "measured": ["Measured at 302 K: a = 8.309 Å (Ueno et al., Acta Crystallographica C, 1999; COD 2009226). The relaxed volume is 3.3% larger. In the measured cell, the relaxed fractional coordinates put every atom within 0.02 Å of its measured place."], "notes_on_the_results": {"notes": ["Relaxed NiCr₂O₄: space group Fd-3m, 14 atoms in the primitive cell, 10.58 Å³ per atom, 5.08 g/cm³", "Neighbours: Ni has 4 O at 2.00 Å [NiO₄ tetrahedron]. Cr has 6 O at 2.00 Å [CrO₆ octahedron, angles 84 to 96°]. O has 1 Ni at 2.00 Å and 3 Cr at 2.00 Å. The shortest Cr–Cr distance is 2.97 Å, Ni–Cr 3.48 Å and Ni–Ni 3.64 Å.", "Formation energy: −1.479 eV per atom, from ferromagnetic fcc Ni (space group Fm-3m), antiferromagnetic bcc Cr (space group Im-3m) and O₂ molecules.", "Magnetism: undecided, since the lowest states are too close to rank with confidence. One has a net moment of 1.0 μB per formula unit, and the results here are for another, which is ferrimagnetic, with a net moment of 4.00 μB per formula unit (μ₀M = 0.629 T). Spins are parallel out to 2.97 Å, and opposed in all of the Cr–Ni pairs at 3.48 Å and in none of the Ni–Ni pairs at 3.64 Å. The moments within atomic spheres, whose radii are about 0.4 of each atom's shortest bond and so grow with it, are Ni −1.31, Cr 2.34, O −0.07 μB.", "This is the lowest state found from 19 collinear starts. On the structure to which parallel spins first relaxed, rougher runs with fewer k-points give the states these energies in meV per Ni or Cr atom, by the share of pairs that are opposed: this order (none of Cr–Cr at 2.98 Å, all of Cr–Ni at 3.50 Å and none of Ni–Ni at 3.65 Å), −175; half of Cr–Cr at 2.98 Å, 3/4 of Cr–Ni at 3.50 Å and none of Ni–Ni at 3.65 Å, −162; 2/3 of Cr–Cr at 2.98 Å, half of Cr–Ni at 3.50 Å and half of Ni–Ni at 3.65 Å, −143; parallel, 0. With each relaxed and with the full k-points, this state lies 146 meV per Ni or Cr atom below parallel spins. The list leaves out further states, from −137 up.", "Parallel spins gain 31 meV per Ni or Cr atom on leaving the crystal's symmetry, under which the electrons share a degenerate level's orbitals equally. That comes from filling some of those orbitals rather than others, together with the distortion, and mostly from the filling if the atoms hardly move. The comparison of the orders allows for it.", "Band gap (revPBE): none, so it is a metal. The density of states at the Fermi level, averaged over about 0.1 eV, is 0.66 per eV per atom. Its spin polarisation is 100%, in favour of the majority spin. It is a half-metal: the minority spin has a gap of 1.83 eV, with the Fermi level 1.15 eV above the gap's lower edge."]}, "run_times": {"this_calculation": ["revPBE single point, 16 runs: from 5 s (14 atoms, 5×5×5 k-mesh, light settings) to 41 s (28 atoms, 64 k-points, spin-polarised, light settings) on 4 vCPUs (Intel Xeon), summing to 4.2 min.", "revPBE single point, 2 runs (spin-polarised): 8 s (14 atoms, 676 k-points) and 11 s (28 atoms, 64 k-points, light settings) on 16 vCPUs (AMD EPYC).", "revPBE relaxation (14 atoms, 7×7×7 k-mesh, spin-polarised, 6 steps): 21 s on 16 vCPUs (AMD EPYC).", "revPBE single point, 6 runs (14 atoms, spin-polarised): from 11 s (128 k-points, light settings) to 39 s (9×9×9 k-mesh) on 4 vCPUs (Intel Xeon), summing to 2.2 min.", "revPBE relaxation, 5 runs (spin-polarised): from 6 s (14 atoms, 7×7×7 k-mesh, 5 steps) to 72 s (28 atoms, 64 k-points, 10 steps) on 16 vCPUs, summing to 2.0 min.", "revPBE single point with band energies (14 atoms, 9×9×9 k-mesh, bands at 68 k-points, spin-polarised): 6 s on 16 vCPUs (AMD EPYC).", "revPBE single point with band energies (14 atoms, 9×9×9 k-mesh, bands at 2 k-points, spin-polarised): 10 s on 4 vCPUs (AMD EPYC).", "Together these used 70 vCPU-minutes."]}}